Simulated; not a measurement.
{"formula": "KCuPd2F8", "space_group": "P-1", "property": "band gap", "method": {"name": "HSE06, without phonons or spin–orbit coupling", "program": "dft", "known_error": "In our tests on 44 magnetic insulators of 3d metals, HSE06 missed the measured gap, mostly an edge of absorption, by 0.7 eV on average, and was usually too wide."}, "notes": ["Whether the gap is direct is judged in the zone of the magnetic cell, which is twice as large as the crystal's primitive cell and folds its bands.", "The remaining notes are on the crystal's structure and ground state.", "r²SCAN can choose the wrong magnetic order, or give one to a crystal that really has none."], "structure": {"cell": {"a": 4.971, "b": 5.208, "c": 6.813, "alpha": 83.76, "beta": 90.52, "gamma": 84.35}, "sites": [["K", "1a", 0, 0, 0], ["Cu", "1b", 0, 0, 0.5], ["Pd", "2i", 0.4662, 0.4583, 0.2974], ["F", "2i", 0.1482, 0.7005, 0.3123], ["F", "2i", 0.1948, 0.7781, 0.7109], ["F", "2i", 0.3049, 0.1887, 0.4707], ["F", "2i", 0.3954, 0.2972, 0.8996]], "relaxed_in": "r²SCAN", "starting_structure": "a calculated one from the Alexandria database"}, "values": {"band_gap_eV": 1.93, "gap_type": "indirect", "least_direct_gap_eV": 1.96, "sizes_of_the_largest_moments_within_atomic_spheres_μB": {"Cu": 0.83, "Pd": 0.35}}, "ground_state": {"method": "r²SCAN", "program": "dft", "energy_above_hull_meV_per_atom": 89, "band_gap_eV": 0.36, "magnetic_order": "antiferromagnetic"}, "run_times": {"this_property": ["HSE06 single point with band energies (24 atoms, 3×3×3 k-mesh, bands at 9 k-points, spin-polarised): 1.9 min on 16 vCPUs (Intel Xeon)."]}}